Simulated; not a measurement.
{"formula": "PuWB4", "space_group": "Pbam", "property": "magnetic ground state among collinear orders", "method": {"name": "r²SCAN", "program": "dft", "known_error": "On compounds of Ce, Yb and the actinides in our tests, it told rightly whether a magnet has a net moment or is an antiferromagnet in 29 of 41, and gave moments to 30 of 43 that have no magnetic order."}, "notes": ["The moments are spins alone, and a site's is that within a sphere whose radius is about 0.4 of its atom's shortest bond.", "A label such as B1 counts that element's sites, in the structure's order.", "The values with spin–orbit coupling rest on a further run, with no atom moved and the spins started along c. All the others leave it out.", "A partly filled 5f shell has several states in r²SCAN, and a calculation can end in one that is up to 0.1 eV per atom above the lowest, with another gap and another ranking of the magnetic orders. In our tests, r²SCAN's volumes for metals with moments on plutonium ran from 6% too small to 10% too large.", "The moments on plutonium are the spins alone, without the orbital moment, which opposes the spin and is usually as large or larger. The real moments on plutonium, and their order, may be quite different, and in many such metals they vanish. With five 5f electrons plutonium's real moment is about 1 μB at most, and with six it is zero, so a larger spin here doesn't mean a larger real moment.", "The fillings of the 5f orbitals in these states weren't compared, so some of the difference between them may not be a coupling of the spins.", "DFT can miss strong correlation in the 5f bands of plutonium, so the real states at the Fermi level may be quite different.", "r²SCAN can give a metal moments that are too large, or that the real one lacks, and can choose the wrong order."], "caution": "Some of these results are doubtful; see the notes after them.", "values": {"magnetic_order": "antiferromagnetic", "kind_of_order_is_decided_in_this_method": true, "net_moment_μB_per_formula_unit": 0.0, "site_moments_μB": {"Pu": [4.35, -4.35], "W": [0.09, -0.09], "B1": [0.03, -0.03]}, "with_spin_orbit": {"sizes_of_spin_moments_μB": {"Pu": 4.07}}, "without_it_on_the_same_k_points": {"sizes_of_spin_moments_μB": {"Pu": 4.35}}, "list_of_orders": [{"order": "the ground state's order (spins opposed in none of the Pu–Pu pairs at 3.65 Å, 1/3 at 3.82 Å and half at 6.03 Å)", "energy_meV_per_magnetic_atom": -29}, {"order": "spins opposed in all of the Pu–Pu pairs at 3.65 Å, none at 3.82 Å and none at 6.03 Å", "energy_meV_per_magnetic_atom": -20}, {"order": "spins opposed in all of the Pu–Pu pairs at 3.65 Å, 1/3 at 3.82 Å and half at 6.03 Å", "energy_meV_per_magnetic_atom": -14.0}, {"order": "spins opposed in all of the Pu–Pu pairs at 3.65 Å, 1/3 at 3.82 Å and 3/4 at 6.03 Å", "energy_meV_per_magnetic_atom": -1.7}, {"order": "parallel spins", "energy_meV_per_magnetic_atom": 0}]}, "structure": {"cell": {"a": 6.051, "b": 11.676, "c": 3.637}, "sites": [["Pu", "4g", 0.1223, 0.1507, 0], ["W", "4g", 0.132, 0.4151, 0], ["B", "4h", 0.025, 0.6922, 0.5], ["B", "4h", 0.1141, 0.5473, 0.5], ["B", "4h", 0.1344, 0.9686, 0.5], ["B", "4h", 0.2133, 0.8137, 0.5]], "relaxed_in": "r²SCAN", "starting_structure": "a calculated one from the Materials Project"}, "ground_state": {"method": "r²SCAN", "program": "dft", "energy_above_hull_meV_per_atom": 0}, "notes_on_the_results": {"notes": ["By their coarse meshes of k-points, the list's energies can be several meV off.", "Spins are parallel out to 3.64 Å, and opposed in 1/3 of the Pu–Pu pairs at 3.81 Å and in 1/3 at 5.27 Å. The spins form (010) layers 2.3 to 3.5 Å apart, two up and two down.", "This is the lowest state found from 13 collinear starts. The list's distances and energies, per Pu, are from rougher runs with fewer k-points, on the structure relaxed from parallel spins. With the two compared states relaxed and with the full k-points, this state lies 33 meV per Pu below parallel spins. The list leaves out further states, from −1.1 up."]}}